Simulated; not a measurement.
{"formula": "Au6Sn12Ge", "space_group": "R-3", "property": "relaxed structure and formation energy", "method": {"name": "r²SCAN", "program": "our DFT code", "known_error": "On alloys and other crystals with few anions or none in our tests, it missed measured formation enthalpies by 0.05 eV per atom and volumes by 1.5% on average. Its competing phases and elements may have used any of our builds. Put on one zero, their energies agreed within 0.13 meV per atom in nine of ten, but about one magnetic run in fifty ended in another state."}, "notes": ["A learned potential took the relaxation's first steps, and DFT finished it. No distortion of lower symmetry was looked for, except any that an order of spins or orbitals brings, so the crystal may be unstable against one.", "The values with spin–orbit coupling rest on a further run, with no atom moved. All the others leave it out. In our tests on six compounds, our DFT code and VASP differed by 0.01 eV per atom on average in the coupling's effect on the formation energy.", "The hull is built from a list of measured and predicted phases of these elements, in the same method. Most of those were relaxed by a learned potential and then loosely by DFT, which in a few left the potential's cell as it was.", "In our tests the cohesive energies of 22 transition metals missed by 0.4 eV per atom on average, and a compound carries its elements' errors in proportion.", "The states at the Fermi level are averaged over about 0.1 eV.", "A label such as Sn1 counts that element's sites, in the structure's order.", "The formation energy is relative to fcc Au, grey Sn and diamond Ge.", "Our list of phases has no other structure of this formula, so none was compared.", "r²SCAN puts grey tin, the reference for Sn, about 0.1 eV per atom too far below white tin, the metal (against the real difference in Mehl et al., arXiv:2010.07168). So a metal's formation energy can be about 0.1 eV too high for each Sn atom, as our fit to measured intermetallics also finds, with a wide scatter. That changes its energy above the hull only where elemental Sn is a competing phase."], "structure": {"cell": {"a": 12.28, "c": 11.513}, "sites": [["Au", "18f", 0.0511, 0.2561, 0.6525], ["Sn", "18f", 0.0426, 0.2246, 0.4033], ["Sn", "18f", 0.0473, 0.2263, 0.8934], ["Ge", "3a", 0, 0, 0]], "relaxed_in": "r²SCAN", "before_relaxation": {"source": "a calculated one from the Alexandria database", "space_group": "R-3", "cell": {"a": 12.459, "c": 11.603}, "sites": [["Au", "18f", 0.0518, 0.2561, 0.6533], ["Sn", "18f", 0.0433, 0.2242, 0.4027], ["Sn", "18f", 0.0475, 0.2256, 0.8951], ["Ge", "3a", 0, 0, 0]]}}, "values": {"formation_energy_eV_per_atom": -0.019, "energy_above_hull_meV_per_atom": 72, "cohesive_energy_eV_per_atom": 3.36, "band_gap_eV": 0.0, "states_at_fermi_level_per_eV_per_atom": 0.32, "unenhanced_sommerfeld_coefficient_mJ_per_K2_per_mol_of_atoms": 0.77, "density_g_per_cm3": 8.88, "volume_Å3_per_atom": 26.38, "magnetic_order": "none", "formation_energy_with_spin_orbit_eV_per_atom": -0.031, "band_gap_with_spin_orbit_eV": 0.0, "states_at_fermi_level_with_spin_orbit_per_eV_per_atom": 0.33, "dimensions_of_bonding": 3, "is_polar": false, "nearest_neighbours_Å": {"Au–Sn": 2.78, "Sn–Ge": 2.82}, "neighbours": {"Au": "7 Sn at 2.78 to 2.97 Å", "Sn1": "4 Au (1 at 2.78, 1 at 2.82 and 2 at 2.89 Å) and 5 Sn at 3.30 to 3.52 Å", "Sn2": "3 Au (1 at 2.78, 1 at 2.79 and 1 at 2.97 Å), 1 Ge at 2.82 Å and 5 Sn at 3.12 to 3.53 Å", "Ge": "6 Sn at 2.82 Å [octahedron, angles 78 to 102°]"}, "lowest_mixture_of_other_formulas": [{"formula": "Au2Sn3", "space_group": "Pnma", "share_of_atoms": 0.789, "formation_energy_eV_per_atom": -0.115, "structure_is_from": "our own calculations"}, {"formula": "Sn", "share_of_atoms": 0.158}, {"formula": "Ge", "share_of_atoms": 0.053}], "energy_above_that_mixture_meV_per_atom": 72}, "notes_on_the_results": {"notes": ["No lower state came from starting with parallel spins."]}, "run_times": {"relaxation_and_ground_state": ["The learned potential PET-MAD, first guess at the structure, which DFT may not use (19 atoms): 18 s on 4 vCPUs (Intel Xeon).", "Our DFT code, r²SCAN single point (19 atoms, 3×3×3 k-mesh, spin-polarised): 36 s on 4 vCPUs (Intel Xeon).", "Our DFT code, r²SCAN single point, 4 runs (19 atoms): from 4 s (81 k-points, light settings) to 23 s (81 k-points, spin-polarised, light settings) on 16 vCPUs, summing to 71 s.", "Our DFT code, r²SCAN relaxation (19 atoms, 100 k-points, 4 steps): 28 s on 16 vCPUs (Intel Xeon).", "Our DFT code, r²SCAN single point with band energies (19 atoms, 100 k-points, bands at 90 k-points): 43 s on 16 vCPUs (Intel Xeon).", "Our DFT code, r²SCAN single point with density of states (19 atoms, 54 k-points, 432-point k-mesh for the density of states): 25 s on 16 vCPUs (Intel Xeon).", "Our DFT code, r²SCAN+SOC single point with density of states (19 atoms, 54 k-points, 432-point k-mesh for the density of states): 74 s on 16 vCPUs (Intel Xeon).", "Together these used 68 vCPU-minutes."]}}